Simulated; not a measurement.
{"fragment": "H2", "formula": "H2", "covered_by": "H*, 30 in the cell, or 21.5 a nm²", "face": "Al₃Ta(110)", "about": "Part of a network of reactions for the thermal atomic layer deposition of Al3Ta on itself. The slab was cut from the crystal at rev-vdW-DF2's lattice (a = 3.846, c = 8.550 Å), and is 8.1 Å thick, with its lowest 57% of atoms held and Al outermost. In rev-vdW-DF2 it had the lowest surface energy of 23 endings of 9 low-index faces that aren't polar, each in its smallest cell, at chemical potentials midway between those of the film's equilibria with its two neighbouring solids. In rev-vdW-DF2's tests of this slab with Cl, CO and an adatom, a finer k-mesh than the energies' moved an energy of adsorption by up to 0.01 eV (0.7%), a wider cell (where the site was the same) by 0.01 eV (0.6%), and more held layers by 0.04 eV (2.3%), where the percentages are of those energies' mean size.", "method": "Plane-wave PAW DFT in our DFT code. rev-vdW-DF2 made the structures and vibrations, from starts that learned potentials proposed, and r²SCAN+rVV10, optB88-vdW and RPBE are single points on those structures. optB88-vdW is close kin to rev-vdW-DF2, so their agreement shows little. RPBE has no dispersion, so it binds large fragments too weakly, to the slab and to each other. A star marks what is adsorbed. Energies are electronic, with no zero-point energy unless they say so. PET-MAD ran with D3 dispersion. The slab is Al66Ta18, with its lowest 48 atoms held, in a cell of 1.40 nm² by 25 Å, with a dipole correction. Its k-mesh is 2×2 shifted for structures and 3×3 for energies, which are extrapolated from a Gaussian smearing of 0.2 eV. Each energy had a search for lower electronic states. rev-vdW-DF2's also tested for a magnet, and the other methods have spin only where it found one. In a bond or a structure the slab's atoms are marked (s) and the layer's (l), and z is from the slab's highest atom under the layer alone. Atoms count as bonded within 1.22 times the sum of their covalent radii plus 0.1 Å, and hollows of different stacking aren't told apart. Wavenumbers are with the slab held still, so by the reduced mass the stretch of a bond to one of its atoms is too low, by up to about half where that atom is much the lighter. The layer is held still too, so the stretch of a heavy atom's bond to one of its light atoms can be several times too low. The layer's copies are spectators, and whatever the equation names is added to them. Every structure has that same count, which stay whole on the slab but are arranged anew, and its energy is taken against the layer alone, as its own search arranged it, which needn't be the lowest way. What is added can squeeze the spectators into the rest of a small cell, which can cost more than on a wide face at this coverage. Only a metal atom that is added, bare or in a complex, may bond to spectators, and not if one of its ligands is their like. Any other bond to one counts as another species, and so as another step. Whether such a layer would form, or last at a process's temperature, isn't tested here.", "the_layer_alone_in_rev-vdW-DF2": {"copies_by_their_bonds": {"H to 2 Al": 10, "H to 1 Al and 1 Ta": 7, "H to 2 Al and 1 Ta": 7, "H to 1 Al": 4, "H to 3 Al": 2}}, "known_errors": ["Against 9 binding energies of H, O and small molecules on Ru, Rh and Ir, derived from measurements, the mean absolute error was 0.33 eV (29% of the mean size) in rev-vdW-DF2, 0.49 (43%) in r²SCAN+rVV10, 0.33 (29%) in optB88-vdW and 0.29 (25%) in RPBE. In rev-vdW-DF2, all of them were too strong. RPBE's error is mostly that of NH₃ and two alkanes, which it binds too weakly or not at all. In rev-vdW-DF2, 7 differences between them of over 0.2 eV (0.61 on average) were 25% off, and 100% had the right sign. So rev-vdW-DF2 missed our pass mark (0.2 eV and 25%, with differences under 50% off and 85% right in sign). Trends between faces are barely tested. No measured case had a halogen, a precursor or a large ligand, or was on Mo or a compound.", "That check is of clean faces. Among spectators only two values were checked, water's binding among O on Ru and CO's barrier to burning among O on Rh (with 0.44 of a layer, against the measured 0.5), and the mean absolute error was 0.18 eV (20% of the mean size) in rev-vdW-DF2, 0.33 (37%) in r²SCAN+rVV10, 0.18 (21%) in optB88-vdW and 0.27 (30%) in RPBE. These are too few for a pass.", "A lower arrangement may exist. A fragment that is no step's reactant has seldom had such a start.", "Of 161 random states and tops on covered faces, a search twice as long from another seed found one lower by over 0.1 eV for 29 (18%), by 1.12 eV at most, and only a higher one for 25. It found one for 1 of the 2 that had none.", "In 14 random cases with no spin in the narrower cells, VASP's r²SCAN+rVV10 gave the saddles' heights over their two ends within 0.008 eV of this program's on average (1.0% of their mean size), and 0.04 eV at worst."], "search": "The learned potential PET-MAD relaxed 112 starts, and then 64 changes to the lowest. The starts brought the free molecule down onto the layer or into a hole in it, or took its poses from the clean face, so a lower form may lie behind a barrier. Some were set aside, as it left the surface (2 starts). Another learned potential relaxed the lowest again. DFT relaxed 4 of the proposed structures.", "reaction": "H2(g) → H2*", "its_energy_eV": {"covered": {"rev-vdW-DF2": -0.09, "r²SCAN+rVV10": -0.07, "optB88-vdW": -0.11, "RPBE": 0.02, "range": "0.13 eV, of values near zero (0.04 eV without RPBE)", "signs": "too near zero to tell"}, "clean": {"rev-vdW-DF2": -0.06, "r²SCAN+rVV10": -0.05, "optB88-vdW": -0.07, "RPBE": 0.01}}, "rise_from_the_clean_face_eV": {"rev-vdW-DF2": -0.03, "r²SCAN+rVV10": -0.02, "optB88-vdW": -0.04, "RPBE": 0.01, "range": "0.05 eV, of values near zero (0.02 eV without RPBE)", "signs": "too near zero to tell"}, "in_rev-vdW-DF2": {"bonded": "it lies clear of the slab", "bonded_on_the_clean_face": "no bond to the slab", "bonds_to_the_slab_Å": "none, and the nearest contact is 3.69 Å", "own_bonds_Å": {"H1–H2": 0.75}, "bader_charge_e": -0.0, "bader_charges_e": {"H1": -0.02, "H2": 0.01}, "work_function_eV": {"the_layer_alone": 4.64, "with_it": 4.63}, "wavenumbers_cm-1": "88 123 158 181 242 4260", "to_the_nearest_spectators_Å": ["H2–H(l) 2.81", "H2–H(l) 2.85", "H2–H(l) 3.01"], "structure_Å": "H1 0.00 0.00 2.46; H2 0.74 -0.12 2.37; H(l) 2.60 -2.06 1.55; H(l) 1.21 0.89 -0.25; H(l) 1.75 -0.78 -0.38"}, "doubts": ["Some of these results are doubtful; see the notes after them."], "notes_on_the_results": {"doubts": ["The layer itself may not last. In rev-vdW-DF2 a structure of it in which one of the slab's atoms left its site lay 0.55 eV lower, and was set aside."]}, "run_times": ["a search for a fragment's layers with the learned potential PET-MAD (117 atoms): 1,854 s on 16 vCPUs (AMD EPYC).", "anneals by molecular dynamics, and relaxations with a learned potential, and not DFT (114 atoms): 108 s on one shared H100.", "relaxations with a learned potential, and not DFT, 2 runs (114 to 116 atoms): 2 s each on one shared H100.", "rev-vdW-DF2 relaxation of a slab in our DFT code, 8 runs (114 to 116 atoms): 103 to 749 s each on 16 vCPUs (AMD EPYC, Intel Xeon).", "rev-vdW-DF2 single point on a slab in our DFT code, with a search for lower electronic states, 3 runs (114 to 116 atoms): 24 to 316 s each on 16 vCPUs (AMD EPYC).", "a search for a fragment's poses with the learned potential PET-MAD (86 atoms): 102 s on 16 vCPUs (AMD EPYC).", "a search for a fragment's poses among spectators with the learned potential PET-MAD (116 atoms): 668 s on 16 vCPUs (AMD EPYC).", "r²SCAN+rVV10 single point on a slab in our DFT code, with a search for lower electronic states, 2 runs (114 to 116 atoms): 187 to 233 s each on 16 vCPUs (AMD EPYC, Intel Xeon).", "optB88-vdW single point on a slab in our DFT code, with a search for lower electronic states, 2 runs (114 to 116 atoms): 50 to 67 s each on 16 vCPUs (AMD EPYC).", "RPBE single point on a slab in our DFT code, with a search for lower electronic states, 2 runs (114 to 116 atoms): 35 to 84 s each on 16 vCPUs (AMD EPYC, Intel Xeon).", "rev-vdW-DF2 force constants of an adsorbate by finite differences in our DFT code (116 atoms): 159 s on 16 vCPUs (AMD EPYC)."]}